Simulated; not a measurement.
{"formula": "YCuO2", "space_group": "R-3m", "property": "electronic permittivity and Born charges", "method": {"name": "HSE06 perturbation theory, with the ions held, on the structure from r²SCAN", "program": "dft", "known_error": "In our tests of HSE06 on 19 crystals without moments, the electronic permittivity was typically 2% from the measured one, and at worst 35% too low."}, "notes": ["The indices and the reflectance, at normal incidence, hold well below the gap and above the vibrations, and the polarisability is by Clausius and Mossotti's relation. A single permittivity is a mean over directions, and the single index and the reflectance follow from the mean electronic permittivity. The principal indices are listed lowest first, and the birefringence is their spread.", "Tensors have x along a and y in the plane of a and b, and a Born tensor is that of the atom at its site's listed position, with a row for each direction of the field.", "The structure's stability wasn't tested in HSE06.", "The remaining notes are on the crystal's structure and ground state.", "r²SCAN binds monovalent Cu in oxides too weakly against divalent Cu and the metal, by about 0.1 eV for each Cu atom in our test against measurement. So it makes Cu₂O unstable against CuO and Cu, though the real one is stable.", "r²SCAN puts Cu's and Ag's filled d levels too high, so such a compound's gap is typically 0.8 to 1.5 eV too narrow, and can close."], "structure": {"cell": {"a": 3.533, "c": 17.001}, "sites": [["Y", "3a", 0, 0, 0], ["Cu", "3b", 0, 0, 0.5], ["O", "6c", 0, 0, 0.3936]], "relaxed_in": "r²SCAN", "starting_structure": "a calculated one from the Materials Project"}, "values": {"electronic_permittivity": 4.08, "refractive_index": 2.02, "principal_refractive_indices": [1.927, 2.063, 2.063], "birefringence": 0.136, "reflectance_below_the_gap": 0.114, "electronic_polarisability_Å3_per_formula_unit": 7.4, "electronic_permittivity_tensor": [[4.26, 0, 0], [0, 4.26, 0], [0, 0, 3.71]], "born_charges_e": [{"site": "Y", "mean": 3.82, "tensor": [[4.15, 0, 0], [0, 4.15, 0], [0, 0, 3.17]]}, {"site": "Cu", "mean": 0.47, "tensor": [[0.04, 0, 0], [0, 0.04, 0], [0, 0, 1.33]]}, {"site": "O", "mean": -2.14, "tensor": [[-2.09, 0, 0], [0, -2.09, 0], [0, 0, -2.25]]}]}, "ground_state": {"method": "r²SCAN", "program": "dft", "energy_above_hull_meV_per_atom": 21, "magnetic_order": "none"}, "run_times": {"this_property": ["HSE06 single point (4 atoms, 64 k-points): 5 s on 16 vCPUs (AMD EPYC).", "HSE06 DFPT permittivity and Born charges with their ground state, 2 runs (4 atoms): 80 s (64 k-points) and 3.7 min (256 k-points, 256-point k-mesh for the field's response in a reduced basis, 48-point k-mesh for the exact exchange in that response) on 16 vCPUs (AMD EPYC).", "Together these used 81 vCPU-minutes."]}}